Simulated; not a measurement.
{"defect": "a vacancy of O", "passivant": "H", "place": "5.5 Å into the amorphous HfO₂ from interface 1, amorphous HfO₂ under amorphous SiO₂", "stack": "amorphous HfO₂ on amorphous SiO₂", "series": ["the passivants of one O vacancy (at O189, a vacancy of O) in a stack of amorphous HfO₂ on amorphous SiO₂, by the passivant", "H at the O vacancy of amorphous HfO₂ in a stack of amorphous HfO₂ on amorphous SiO₂, by its depth at interface 1, amorphous HfO₂ under amorphous SiO₂"], "model": "The clean cell has 225 atoms and is 11.0 × 11.0 Å in the plane. It repeats 12 Å of amorphous HfO₂ and 12 Å of amorphous SiO₂, with no vacuum. The periodic stack has 12 Å of amorphous HfO₂ and 12 Å of amorphous SiO₂, with two abrupt interfaces and no hydrogen. Both glasses were melted and quenched together, with walls to keep their cations from mixing, on the learned potential NEP89, and then annealed on the learned potential PET-MAD, while a restraint kept the layers from polarising along the normal. This one was chosen from 12 that r²SCAN relaxed, by their energies, gaps, built-in fields and odd coordinations. r²SCAN aged it by keeping whichever of 441 local disturbances lowered it, and relaxed its atoms and its period at a fixed area. It is one model of many possible local structures.", "method": "Plane-wave PAW DFT in our DFT code, with waves that fade out about a cutoff of 510 eV and end at 561, the one k-point (¼, ¼, ¼) and 0.01 eV of Gaussian smearing. The meta-GGA r²SCAN and the screened hybrid HSE06 each relaxed all the atoms, at a fixed lattice. The learned potential PET-MAD, which knows no charge, relaxed 36 starts of the bare defect and 42 with the passivant, and proposed their forms. Rough neutral single points, and then the relaxed states' orbitals, suggested which charges could be stable with the Fermi level between about -0.3 and 5.8 eV on HSE06's scale below. No charge past ±4 was tried, nor past ±2 in a cell that differs from the clean one only by an O atom or an added H. r²SCAN relaxed the likeliest forms, and any that were built by rule, with the charge +2, +1, 0 or −1 when bare and +3, +2, +1 or 0 with the passivant. In each charge that the bare defect or the passivated one held, it also relaxed any new form among the lowest two that another learned potential found from those forms and 32 or more distortions. For the bare and the passivated defect that search had two rounds, whose starts and forms are counted together, repeats included. The second had more and other distortions, and handed up to twice as many forms to r²SCAN. HSE06 relaxed the lowest of them, and further starts. Each charge's lowest state was then solved again with a free spin and a search for lower electronic states. A charge counts only if it stays at the defect, and its periodic images are removed by this study's own solution of Komsa and Pasquarello's model for layered dielectrics. The single points are only of the charges that HSE06 holds. So small a cell can't show a shallow level. A layer's band edges are calculated apart, in the same functional on a k-mesh, and lined up by the potential at its inner atoms. They are the bulk material's, and lack a thin layer's confinement, though a monolayer's are those of the lone sheet. A crystal's have r²SCAN's shift from spin–orbit coupling, which nothing else has, and a glass's lie in the tails of its bands. No energy has vibrations or temperature.", "known_errors": "Against 10 measured activation energies of H₂'s reaction with dangling bonds and of the H's loss, with zero-point terms, HSE06 was 0.35 eV off on average (16% of their size). That missed our marks, but beat predicting no change between like cases. The others' mean misses were: HISS 0.36 eV (17%), r²SCAN 0.39 eV (18%). At the Si and Ge of a channel, its barriers counted from H₂ in the gas were on average 0.33 eV too low (21%), and its energies to free an H atom 0.48 eV too high (18%). Some of the measured barriers count from H₂ dissolved in the oxide, which could move that first error by 0.1 eV (6%) either way. Those are all in Si, SiGe, SiC or SiO₂, and no other material's, passivant's or step's energy was checked. r²SCAN's anharmonic X–H stretches were on average 2.6% from 12 measured ones, some of them on free surfaces. That failed our check, as it did no better between like cases than predicting no change. Against 10 measured levels of dangling bonds at Si and SiC under SiO₂, HSE06 was 0.58 eV off on average (28% of the gap). That failed our check, as it did no better between like cases than predicting no change. On Si its +1/0 levels were on average 0.31 eV too low (28%), and its 0/−1 levels 0.13 eV too high (12%). On SiC those of a C adatom over a second-layer C, which may not be the measured centre, were 2.01 eV too high (62%). Against 46 measured levels of main-group defects in bulk crystals, placed in the middle of such stacks' channels, HSE06 gave a value for 43, and was 0.13 eV off on average (7% of the gap). That missed our marks, but beat predicting no change between like cases. Against 24 measured levels of transition metals placed likewise, HSE06 was 0.18 eV off on average (13% of the gap). That passed our check. Against 9 measured levels in insulators, which are less surely assigned, HSE06 gave a value for 7, and was 0.54 eV off on average (8% of the insulator's calculated gap), mostly too low. That missed our marks, but beat predicting no change between like cases. Against 36 measured valence offsets at insulators, HSE06 was 0.73 eV off on average (36% of their size), mostly too low. That missed our marks, but beat predicting no change between like cases. HSE06's isotropic hyperfine couplings were a median of 22% from 9 measured ones. That missed our marks, but beat predicting no change between like cases. This stack's HSE06 barrier for holes from amorphous HfO₂ into amorphous SiO₂, as a mean over its interfaces, is 0.37 eV (36%) under the median of 2 laboratories' measurements. A 4×4 k-mesh moved r²SCAN's formation energies of seven defects by up to 0.03 eV (about 1%) in a stack on Si that is 12 Å wide, and a Si vacancy's by 0.18 eV (about 5%) in one of 11 Å. The search for forms had one round unless the method says two, and it can miss a lower one, above all in a glass. After one round, a harder search put some charge over 0.1 eV lower in r²SCAN in 18 of 70 random defects, by 0.55 eV on average (19% of those formation energies) and up to 1.3. After two, a third round did so in 8 of 50 others, by 0.47 eV on average (23% of those formation energies) and up to 1.0. A state with fewer than two unpaired electrons had our DFT code's light search for lower electronic states, and its standard one lowered none of 180 such states. In 139 defects, VASP's r²SCAN levels on the same structures differed by 0.02 eV on average (0.8% of the first layer's HSE06 gap). In 73 cases drawn at random, a wider search from another seed found a passivated form over 0.1 eV lower in r²SCAN for 21, by up to 3.44 eV (74% of its binding energy). In 69 cases, VASP's r²SCAN binding energy on the same structures differed by 0.03 eV on average (0.5%).", "notes": ["In HSE06's charge +3 the passivant has left the vacancy's neighbours, and bonds only to O107. That charge's energies and levels are those of the open vacancy with the passivant beside it.", "In HSE06's charge +2 the passivant has left the vacancy's neighbours, and bonds only to O119. That charge's energies and levels are those of the open vacancy with the passivant beside it.", "The lone interstitial: In HSE06's charge +1 it brings the new bond O119–H226. In HSE06's charge −1 it brings the new bonds Hf1–H226, Hf23–H226 and Hf33–H226.", "Bare: No vacancy was annealed. An ionic glass can close up around an ionised one, so charge +2 may reach lower forms, which would raise its levels. In two bulk cells of amorphous IGZO, anneals gained 0.5 to 0.9 eV, though much of that may have been the glass's own ageing."], "conventions": "Edges, levels and orbitals count from each functional's own valence edge of amorphous HfO₂, where that layer comes nearest to the bare defect, though a lone interstitial inside that layer counts from the edge at its own place. A built-in field makes that edge vary with depth, which moves any energy that changes the charge. A binding energy is what it takes to remove the passivant, and a reaction energy is negative where passivation gives energy off. An energy at an edge or at mid-gap has the Fermi level there in amorphous HfO₂, and each defect in its lowest held charge. Atoms keep their numbers in the clean stack, added ones follow those, and z runs across the layers. Each near atom is at its periodic image nearest the defect, so a bond may cross the cell's edge. An IAO charge is an atom's charge in our DFT code's intrinsic atomic orbitals.", "band_edges_eV": {"HSE06": {"amorphous HfO₂": {"valence": 0.0, "conduction": 5.55}, "amorphous SiO₂": {"valence": -0.74, "conduction": 6.73}}, "HISS": {"amorphous HfO₂": {"valence": 0.0, "conduction": 6.36}, "amorphous SiO₂": {"valence": -0.85, "conduction": 7.69}}, "TASK": {"amorphous HfO₂": {"valence": 0.0, "conduction": 5.32}, "amorphous SiO₂": {"valence": -0.75, "conduction": 7.74}}, "r²SCAN": {"amorphous HfO₂": {"valence": 0.0, "conduction": 4.44}, "amorphous SiO₂": {"valence": -0.66, "conduction": 5.7}}}, "binding_energy_eV": {"against a free H atom": {"with both in charge +2": {"HSE06": 1.84, "HISS": 1.91, "r²SCAN": 1.86}, "with both in charge +1": {"HSE06": 3.68, "HISS": 3.77, "r²SCAN": 3.74}, "at the valence edge": {"HSE06": 5.84, "HISS": 6.41, "r²SCAN": 5.05}, "at mid-gap": {"HSE06": 3.06, "HISS": 3.24, "r²SCAN": 3.04}, "at the conduction edge": {"HSE06": 2.47, "HISS": 2.38, "r²SCAN": 2.91}}, "against interstitial H, as found at one place 3.8 Å into the amorphous HfO₂": {"at the valence edge, where HSE06 gives that the charge +1": {"HSE06": 0.01, "r²SCAN": -0.03}, "at mid-gap, where HSE06 gives that the charge +1": {"HSE06": 0.01, "r²SCAN": 0.19}, "at the conduction edge, where HSE06 gives that the charge −1": {"HSE06": -1.02, "r²SCAN": -0.38}}}, "reaction_energy_at_mid-gap_eV": {"exchanging atoms with H₂ molecules": {"r²SCAN": -0.71}}, "effect on the gap of amorphous HfO₂": {"bare, it has a deep level in the gap; with the passivant, it has a deep level in the gap, but in charge +3 the passivant has left the vacancy": ["HSE06", "HISS", "TASK", "r²SCAN"]}, "lowest_held_charges_as_the_Fermi_level_rises_through_that_gap": {"bare": {"HSE06": ["+2", "+1", "0"], "HISS": ["+2", "+1", "0"], "TASK": ["+2", "+1", "0"], "r²SCAN": ["+2", "+1", "0"]}, "passivated": {"HSE06": ["+3", "+1"], "HISS": ["+3", "+1"], "TASK": ["+3", "+1"], "r²SCAN": ["+3", "+1"]}}, "charge_transition_levels_eV": {"bare": {"+2/+1": {"HSE06": 3.72, "HISS": 4.26, "TASK": 3.23, "r²SCAN": 2.92}, "+1/0": {"HSE06": 4.35, "HISS": 4.97, "TASK": 4.1, "r²SCAN": 3.61}}, "passivated": {"+3/+2, which are never the lowest together in HSE06": {"HSE06": 4.0, "HISS": 4.51, "TASK": 3.76, "r²SCAN": 3.18}, "+3/+1": {"HSE06": 2.94, "HISS": 3.45, "TASK": 2.28, "r²SCAN": 2.11}, "+2/+1, which are never the lowest together in HSE06": {"HSE06": 1.87, "HISS": 2.4, "TASK": 0.8, "r²SCAN": 1.05}}}, "agreement_of_the_functionals": {"spread_of_the_binding_energy_at_mid-gap": "0.20 eV, or 7% of HSE06's binding energy", "all_give_the_reaction_with_the_elements_one_sign": true}, "bare_at_mid-gap_in_HSE06": [{"charge": "+2", "net_spin_moment_mu_B": 0, "atoms": [{"atom": "Hf37", "bonds_angstrom": {"O218": 1.916, "O73": 2.031, "O202": 2.054, "O181": 2.071, "O63": 2.103, "O184": 2.585}, "iao_charge": 1.55, "iao_charge_in_the_clean_stack": 1.55}, {"atom": "Hf33", "bonds_angstrom": {"O107": 2.021, "O195": 2.073, "O219": 2.086, "O106": 2.095, "O77": 2.116, "O215": 2.146}, "iao_charge": 1.52, "iao_charge_in_the_clean_stack": 1.56}, {"atom": "Hf7", "bonds_angstrom": {"O224": 2.0, "O108": 2.017, "O202": 2.021, "O219": 2.078, "O211": 2.195, "O184": 2.224}, "iao_charge": 1.48, "iao_charge_in_the_clean_stack": 1.49}], "distances_across_the_defect_angstrom": {"Hf37–Hf7": 3.24, "Hf33–Hf7": 3.79, "Hf37–Hf33": 4.46}, "largest_move_of_a_host_atom_angstrom": {"within 5 Å": 0.38, "beyond": 0.28}, "localised_orbitals": [{"eV": 4.68, "spin": "both", "filling": 0.0, "share_on_the_near_atoms": 0.82, "largest_shares": {"Hf37": 0.27, "Hf7": 0.17, "O202": 0.06, "O184": 0.06}}], "included_correction_for_periodic_images_eV": 0.04}], "passivated_in_HSE06": [{"charge": "+3", "net_spin_moment_mu_B": 0, "atoms": [{"atom": "H226", "bonds_angstrom": {"O107": 1.013}, "iao_charge": 0.36}, {"atom": "Hf2", "bonds_angstrom": {"O103": 2.024, "O97": 2.034, "O108": 2.07, "O89": 2.1, "O120": 2.117, "O211": 2.175}, "iao_charge": 1.55, "iao_charge_in_the_clean_stack": 1.54}, {"atom": "O105", "bonds_angstrom": {"Hf31": 2.163, "Hf27": 2.197, "Hf29": 2.269, "Hf39": 2.628}, "bond_angles_degrees": [89.0, 96.6, 97.9, 99.8, 142.2, 142.9], "iao_charge": -0.83, "iao_charge_in_the_clean_stack": -0.77}, {"atom": "Hf13", "bonds_angstrom": {"O212": 2.086, "O218": 2.09, "O92": 2.118, "O70": 2.132, "O204": 2.17, "O113": 2.219, "O81": 2.273}, "iao_charge": 1.55, "iao_charge_in_the_clean_stack": 1.52}, {"atom": "O184", "bonds_angstrom": {"Hf37": 2.112, "Hf7": 2.132, "Hf9": 2.165}, "bond_angles_degrees": [95.1, 129.8, 134.7], "iao_charge": -0.79, "iao_charge_in_the_clean_stack": -0.79}, {"atom": "Hf27", "bonds_angstrom": {"O157": 1.962, "O223": 2.055, "O81": 2.146, "O105": 2.197, "O178": 2.229, "O99": 2.324}, "iao_charge": 1.68, "iao_charge_in_the_clean_stack": 1.65}, {"atom": "O70", "bonds_angstrom": {"Hf12": 2.082, "Hf13": 2.132, "Hf4": 2.168}, "bond_angles_degrees": [98.8, 100.1, 147.0], "iao_charge": -0.79, "iao_charge_in_the_clean_stack": -0.83}, {"atom": "Hf28", "bonds_angstrom": {"O75": 1.995, "O216": 2.046, "O115": 2.053, "O183": 2.067, "O92": 2.123, "O212": 2.209}, "iao_charge": 1.6, "iao_charge_in_the_clean_stack": 1.59}], "new_bonds_angstrom": {"Hf13–O70": 2.13, "Hf13–O81": 2.27, "Hf15–O186": 2.62, "Hf27–O105": 2.2, "Hf37–O184": 2.11, "Hf39–O105": 2.63, "O107–H226": 1.01}, "broken_bonds_angstrom": {"Hf2–O105": 3.33, "Hf13–O184": 3.4, "Hf27–O70": 3.09, "Hf28–O89": 3.26}, "largest_move_of_a_host_atom_angstrom": {"within 5 Å": 0.74, "beyond": 0.94}, "included_correction_for_periodic_images_eV": 0.06, "near_atoms_angstrom": {"O184": [1.29, -1.24, -0.83], "Hf7": [1.81, 0.79, -0.46], "Hf37": [-0.42, -0.79, -1.98], "O219": [0.66, 2.14, 0.52], "H226": [-2.3, 0.34, -0.06], "O202": [0.69, 0.98, -2.13], "O224": [2.25, -0.02, 1.34], "O107": [-2.33, 0.74], "Hf33": [-0.75, 1.75, 1.98], "O73": [-2.44, -0.4, -1.31], "O181": [-1.28, -2.52, -1.18], "O119": [-2.38, -1.71, 1.31], "O77": [-1.35, 0.04, 3.01], "O186": [-2.26, 2.13, -2.01], "O215": [0.99, 1.88, 3.15], "O218": [0.44, -1.57, -3.5], "O163": [0.55, -3.81, 0.49], "O211": [2.48, 2.7, -1.3], "Hf9": [2.24, -3.15, -0.45], "O108": [3.84, 0.57, -0.71], "O204": [1.02, -3.88, -2.22], "O183": [1.76, 0.71, -4.55], "Hf13": [2.12, -2.79, -3.74], "O113": [3.49, -3.23, -2.05], "Hf2": [4.62, 2.33, -1.46], "O120": [-4.97, 2.17, 0.11], "O92": [3.74, -1.43, -3.68], "O89": [3.89, 2.35, -3.43], "O103": [-4.88, 1.58, -2.58], "O212": [1.76, -1.68, -5.47], "O99": [2.37, 4.68, -3.33], "Hf28": [3.41, -0.22, -5.39], "Hf12": [0.41, -5.5, -3.34], "O97": [4.83, 4.32, -1.06], "O70": [1.09, -4.27, -4.88], "O178": [2.01, 3.34, -5.43], "Hf29": [3.87, -5.36, -2.28], "O81": [3.82, -4.23, -4.23], "Hf39": [-3.54, -5.44, -3.01], "Hf4": [0.57, -3.07, -6.6], "Hf31": [-5.15, 2.66, -4.48], "O115": [5.17, 0.83, -5.23], "O216": [4.54, -1.79, -6.04], "O75": [3.13, 0.5, -7.23], "O105": [5.15, 4.6, -3.83], "Hf27": [3.56, 4.93, -5.31], "O223": [4.86, 3.57, -6.14], "O157": [3.55, -5.22, -7.08]}}, {"charge": "+2", "net_spin_moment_mu_B": 1, "atoms": [{"atom": "H226", "bonds_angstrom": {"O119": 0.965}, "iao_charge": 0.39}, {"atom": "Hf37", "bonds_angstrom": {"O218": 1.953, "O73": 2.059, "O181": 2.098, "O202": 2.106, "O63": 2.168, "O184": 2.517}, "iao_charge": 1.39, "iao_charge_in_the_clean_stack": 1.55}, {"atom": "Hf7", "bonds_angstrom": {"O202": 2.013, "O224": 2.038, "O219": 2.053, "O108": 2.087, "O184": 2.267, "O211": 2.305}, "iao_charge": 1.34, "iao_charge_in_the_clean_stack": 1.49}, {"atom": "Hf27", "bonds_angstrom": {"O157": 1.945, "O81": 1.995, "O223": 2.038, "O178": 2.183, "O99": 2.276, "O105": 2.678}, "iao_charge": 1.66, "iao_charge_in_the_clean_stack": 1.65}, {"atom": "O70", "bonds_angstrom": {"Hf12": 2.065, "Hf4": 2.153, "Hf13": 2.244}, "bond_angles_degrees": [98.5, 101.1, 143.2], "iao_charge": -0.82, "iao_charge_in_the_clean_stack": -0.83}, {"atom": "Hf31", "bonds_angstrom": {"O105": 2.055, "O115": 2.077, "O187": 2.086, "O223": 2.142, "O103": 2.162, "O203": 2.192, "O85": 2.457}, "iao_charge": 1.58, "iao_charge_in_the_clean_stack": 1.58}, {"atom": "O89", "bonds_angstrom": {"Hf26": 1.996, "Hf2": 2.242, "Hf28": 2.262}, "bond_angles_degrees": [102.3, 106.7, 146.9], "iao_charge": -0.79, "iao_charge_in_the_clean_stack": -0.8}], "new_bonds_angstrom": {"Hf13–O70": 2.24, "Hf22–O216": 2.55, "Hf27–O105": 2.68, "Hf37–O184": 2.52}, "broken_bonds_angstrom": {"Hf27–O70": 3.07, "Hf31–O89": 2.83}, "largest_move_of_a_host_atom_angstrom": {"within 5 Å": 0.28, "beyond": 0.65}, "hirshfeld_spins": {"Hf37": 0.33, "Hf7": 0.27, "Hf33": 0.11}, "hyperfine_couplings_MHz": [{"atom": "Hf37", "isotope": "Hf-177", "isotropic": 196.7, "principal_values": [181.1, 182.5, 226.5]}, {"atom": "Hf7", "isotope": "Hf-177", "isotropic": 114.1, "principal_values": [102.1, 106.1, 134.0]}, {"atom": "Hf33", "isotope": "Hf-177", "isotropic": 21.2, "principal_values": [17.8, 19.0, 26.8]}, {"atom": "O184", "isotope": "O-17", "isotropic": -18.1, "principal_values": [-25.9, -14.3, -14.2]}], "localised_orbitals": [{"eV": 2.75, "spin": "up", "filling": 1.0, "share_on_the_near_atoms": 0.48, "largest_shares": {"Hf37": 0.26, "Hf7": 0.2, "H226": 0.09, "O219": 0.06}}, {"eV": 4.79, "spin": "down", "filling": 0.0, "share_on_the_near_atoms": 0.49, "largest_shares": {"Hf37": 0.21, "Hf7": 0.18, "Hf33": 0.1, "H226": 0.09}}], "included_correction_for_periodic_images_eV": 0.04}, {"charge": "+1", "net_spin_moment_mu_B": 0, "atoms": [{"atom": "H226", "bonds_angstrom": {"Hf37": 2.004, "Hf7": 2.044}, "bond_angles_degrees": [99.9], "iao_charge": -0.29}], "new_bonds_angstrom": {"Hf7–H226": 2.04, "Hf37–H226": 2.0}, "largest_move_of_a_host_atom_angstrom": {"within 5 Å": 0.27, "beyond": 0.15}, "localised_orbitals": [{"eV": -0.27, "spin": "both", "filling": 1.0, "share_on_the_near_atoms": 0.65, "largest_shares": {"H226": 0.21, "O107": 0.12, "O184": 0.05, "O224": 0.05}}], "included_correction_for_periodic_images_eV": 0.0}], "hydrogen's_vibrations_in_r²SCAN": {"charge": "+3", "stretches_with_only_that_bond's_atoms_moving_per_cm": [{"bond": "O107–H226", "length_angstrom": 1.02, "with_H": {"harmonic": 2608, "anharmonic_fundamental": 2014}, "with_D": {"harmonic": 1898, "anharmonic_fundamental": 1581}}], "harmonic_modes_of_its_H_with_all_other_atoms_held_per_cm": [1022, 1112, 2537], "their_zero_point_energy_eV": {"H": 0.29, "D": 0.205}}, "higher_forms_with_the_passivant": {"charge +3": {"HSE06": [{"eV_higher": 0.11, "net_spin_moment_mu_B": 0, "new_bonds_angstrom": {"Hf13–O70": 2.12, "Hf13–O81": 2.33, "Hf27–O105": 2.19, "Hf37–O184": 2.14, "Hf39–O105": 2.64, "O119–H226": 0.96}, "broken_bonds_angstrom": {"Hf2–O105": 3.32, "Hf13–O184": 3.38, "Hf27–O70": 3.13, "Hf28–O89": 3.26}}], "r²SCAN": [{"eV_higher": 0.08, "net_spin_moment_mu_B": 0, "new_bonds_angstrom": {"Hf13–O70": 2.13, "Hf13–O81": 2.34, "Hf27–O105": 2.2, "Hf39–O105": 2.58, "O119–H226": 0.96}, "broken_bonds_angstrom": {"Hf2–O105": 3.32, "Hf13–O184": 3.37, "Hf27–O70": 3.13, "Hf28–O89": 3.26}}, {"eV_higher": 0.31, "net_spin_moment_mu_B": 0, "new_bonds_angstrom": {"Hf13–O70": 2.13, "O186–H226": 0.98}, "broken_bonds_angstrom": {"Hf13–O184": 3.11}}, {"eV_higher": 0.76, "net_spin_moment_mu_B": 0, "new_bonds_angstrom": {"Hf13–O70": 2.15, "Hf22–O216": 2.65, "Hf27–O105": 2.78, "O219–H226": 0.98}, "broken_bonds_angstrom": {"Hf27–O70": 2.93, "Hf31–O89": 2.96}}]}, "charge +2": {"HSE06": [{"eV_higher": 0.14, "net_spin_moment_mu_B": 1, "new_bonds_angstrom": {"Hf13–O70": 2.23, "Hf27–O105": 2.69, "Hf37–O184": 2.38, "O107–H226": 1.0}, "broken_bonds_angstrom": {"Hf27–O70": 3.03, "Hf31–O89": 2.85}}], "r²SCAN": [{"eV_higher": 0.16, "net_spin_moment_mu_B": 1, "new_bonds_angstrom": {"Hf13–O70": 2.25, "Hf27–O105": 2.77, "O107–H226": 1.01}, "broken_bonds_angstrom": {"Hf27–O70": 2.98}}, {"eV_higher": 0.41, "net_spin_moment_mu_B": 1, "new_bonds_angstrom": {"Hf13–O70": 2.25, "O202–H226": 0.99}, "broken_bonds_angstrom": {"Hf27–O70": 2.98}}, {"eV_higher": 0.54, "net_spin_moment_mu_B": 1, "new_bonds_angstrom": {"Hf9–O64": 2.72, "Hf9–O100": 2.52, "Hf14–O171": 2.55, "Hf35–O120": 2.19, "Hf38–O194": 2.07, "Hf38–O219": 2.64, "Hf39–O105": 2.14, "O44–Si136": 1.98, "O107–H226": 0.99}, "broken_bonds_angstrom": {"Hf2–O105": 2.99, "Hf9–O204": 3.11, "Hf11–O69": 3.1, "Hf12–O194": 3.24, "Hf28–O89": 3.39, "Hf38–O109": 3.4, "Hf38–O120": 4.12}}, {"eV_higher": 0.59, "net_spin_moment_mu_B": 1, "new_bonds_angstrom": {"Hf13–O70": 2.25, "Hf27–O105": 2.75, "O219–H226": 0.98}, "broken_bonds_angstrom": {"Hf27–O70": 3.01, "Hf31–O89": 2.9}}]}, "charge +1": {"r²SCAN": [{"eV_higher": 2.31, "net_spin_moment_mu_B": 0, "new_bonds_angstrom": {"Hf13–O70": 2.29, "Hf22–O216": 2.59, "Hf27–O105": 2.72, "O119–H226": 0.98}, "broken_bonds_angstrom": {"Hf27–O70": 3.12}}, {"eV_higher": 2.57, "net_spin_moment_mu_B": 0, "new_bonds_angstrom": {"Hf13–O70": 2.28, "Hf27–O105": 2.73, "O107–H226": 1.01}, "broken_bonds_angstrom": {"Hf27–O70": 3.07}}, {"eV_higher": 2.66, "net_spin_moment_mu_B": 0, "new_bonds_angstrom": {"O186–H226": 0.98}}, {"eV_higher": 2.85, "net_spin_moment_mu_B": 0, "new_bonds_angstrom": {"O202–H226": 0.99}}, {"eV_higher": 3.25, "net_spin_moment_mu_B": 0, "new_bonds_angstrom": {"O219–H226": 1.03}}]}}, "charges_tried_and_not_held_with_the_passivant": {"HSE06": {"0": "an electron lay in the stack's own empty states, wholly or in part"}, "r²SCAN": {"0": "an electron lay in the stack's own empty states, wholly or in part"}}, "run_times": ["r²SCAN relaxation in our DFT code, 52 runs (224 to 226 atoms): 72 to 2,891 s each on 16 vCPUs (AMD EPYC, AMD EPYC 9755, Intel Xeon, Intel Xeon 6975P-C).", "search of the defect's forms with the learned potential PET-MAD, 6 runs (224 to 226 atoms): 166 to 311 s each on 16 vCPUs (AMD EPYC, Intel Xeon).", "r²SCAN single point with a search for lower states in our DFT code, 8 runs (224 to 225 atoms): 203 to 454 s each on 16 vCPUs (AMD EPYC, Intel Xeon, Intel Xeon 6975P-C).", "r²SCAN rough single points on the proposed forms in our DFT code, 11 runs (224 to 226 atoms): 72 to 129 s each on 16 vCPUs (AMD EPYC, Intel Xeon).", "relaxations with a learned potential, and not DFT, 19 runs (224 to 226 atoms): 7 to 23 s each on one shared H100.", "HSE06 relaxation in our DFT code, 8 runs (225 to 226 atoms): 341 to 735 s each on 16 vCPUs (AMD EPYC, Intel Xeon).", "HSE06 single point with a search for lower states in our DFT code, 4 runs (224 to 225 atoms): 48 to 54 s each on one H200.", "HSE06 relaxation in our DFT code, 2 runs (224 to 226 atoms): 23 to 69 s each on one H100.", "HSE06 relaxation in our DFT code, 3 runs (224 atoms): 20 to 87 s each on one H200.", "HISS single point with a search for lower states in our DFT code, 4 runs (224 to 225 atoms): 70 to 88 s each on one H200.", "TASK single point with a search for lower states in our DFT code, 3 runs (224 atoms): 20 to 40 s each on one H200.", "TASK single point with a search for lower states in our DFT code, 4 runs (225 atoms): 191 to 668 s each on 16 vCPUs (AMD EPYC, Intel Xeon).", "HSE06 relaxation in our DFT code, 4 runs (225 to 226 atoms): 771 to 2,324 s each on 32 vCPUs (AMD EPYC, Intel Xeon).", "HSE06 single point with a search for lower states in our DFT code, 3 runs (225 atoms): 1,004 to 1,768 s each on 32 vCPUs (AMD EPYC, Intel Xeon).", "HISS single point with a search for lower states in our DFT code, 3 runs (225 atoms): 1,009 to 1,140 s each on 32 vCPUs (AMD EPYC).", "r²SCAN displacements of hydrogen in our DFT code (225 atoms): 683 s on 16 vCPUs (Intel Xeon).", "r²SCAN relaxation in our DFT code, 5 runs (226 atoms): 16 to 39 s each on one H100.", "r²SCAN relaxation in our DFT code, 7 runs (226 atoms): 13 to 29 s each on one H200.", "r²SCAN single point with a search for lower states in our DFT code, 3 runs (226 atoms): 14 to 15 s each on one H200.", "HSE06 single point with a search for lower states in our DFT code, 3 runs (226 atoms): 45 to 49 s each on one H100."]}